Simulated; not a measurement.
{"formula": "CuGaZrTe3", "space_group": "P2_1/m", "property": "refractive index and optical absorption", "method": {"name": "r²SCAN with spin–orbit coupling, by independent particles, with the shift that would give HSE06's gap without the coupling, and without excitons, local fields or phonons", "program": "dft"}, "notes": ["Optical spectrum by independent particles, in the DFT code with r²SCAN and spin–orbit coupling, on the structure that r²SCAN+rVV10 relaxed, without excitons, local fields or phonons. Each transition is smeared by 0.1 eV, which limits how well an onset is placed.", "The remaining notes are on the crystal's structure and ground state.", "r²SCAN+rVV10 puts Cu's and Ag's filled d levels too high, so such a compound's gap is typically 0.6 to 1.1 eV too narrow, and can close."], "caution": "Some of these results are doubtful; see the notes after them.", "values": {"refractive_index_at_589_nm": null, "onset_of_direct_absorption_at_1_per_μm_eV": null}, "structure": {"cell": {"a": 8.662, "b": 4.022, "c": 9.548, "beta": 106.92}, "sites": [["Cu", "2e", 0.0816, 0.25, 0.0907], ["Ga", "2e", 0.2133, 0.25, 0.7479], ["Zr", "2e", 0.692, 0.25, 0.677], ["Te", "2e", 0.0864, 0.25, 0.3642], ["Te", "2e", 0.5615, 0.25, 0.3479], ["Te", "2e", 0.7605, 0.25, 0.9843]], "relaxed_in": "r²SCAN+rVV10", "starting_structure": "a calculated one from the Alexandria database"}, "ground_state": {"method": "r²SCAN+rVV10", "program": "dft", "energy_above_hull_meV_per_atom": 124, "magnetic_order": "none"}, "notes_on_the_results": {"notes": ["Since the unshifted direct gap with the coupling is so narrow, none of the figures in these notes is given as a value.", "Every transition is moved up by 0.18 eV, which without the coupling would make the least direct gap 0.30 eV, as in HSE06. The coupling narrows r²SCAN's least direct gap by 0.06 eV, to 0.06 eV, which the shift makes 0.24 eV. It narrows r²SCAN's band gap by 0.03 eV, and the same change turns the 0.21 eV in HSE06 into 0.18 eV.", "Averaged over polarisations, absorption reaches 1 per μm (10⁴ cm⁻¹) at 0.27 eV, which is 0.09 eV above the band gap of 0.18 eV, and 10 per μm at 1.45 eV. At 589 nm (2.10 eV) it is 47 per μm.", "Some polarisation reaches 1 per μm at 0.25 eV, and at 0.37 eV all of them do, a spread of 0.12 eV. The first polarisation lies at 32° from a and the last at 31° from c, 72° apart.", "Up to 7 eV, the mean ε₂, smoothed by 0.1 eV, has peaks of 7.3 at 0.9 eV, 18 at 2.1 eV and 14 at 4.2 eV.", "With the ions held, the mean permittivity is 22.89 in the static limit, for a long-wave index of 4.78 and a birefringence of 1.039. At 589 nm the mean refractive index is 4.20 (4.11 at 36° from c, 4.33 along b and 4.28 at 19° from a), with a birefringence of 0.220. That photon's energy lies above the direct gap, so the index there is the real part of a complex one, and can change fast with the wavelength. The mean index doesn't rise from 656 nm to 486, where it is 4.62 and 3.47, so it has no Abbe number.", "Sunlight (AM1.5G) offers 69.0 mA/cm² above the band gap of 0.18 eV, of which a film 500 nm thick on a mirror, with no reflection at its front, absorbs 68.7 by direct transitions. With only the radiative loss of a perfect absorber with that gap, the film's efficiency would be 1.0%.", "Without the coupling, by the same functional and shift, absorption would reach 1 per μm at 0.32 eV, which is 0.11 eV above its band gap of 0.21 eV; the spread between polarisations would be 0.32 eV; at 589 nm the absorption would be 48 per μm and the index 4.25; the film's efficiency would be 1.7%.", "The shift exceeds the unshifted direct gap with the coupling, so the strength of the absorption near the edge is uncertain. With the coupling the unshifted direct gap is under 0.15 eV. In this sum one k-point at so narrow a gap stands for its whole cell of the mesh, or is missed, so the absorption near the edge and the permittivity can be out several times over.", "The remaining notes are on the crystal's structure and ground state.", "Spin–orbit coupling takes the ground state's density of states at the Fermi level from 0.00 to 0.03 per eV per atom."], "on_the_method": {"known_error": "Our tests don't cover a spectrum that fails its checks."}}, "run_times": {"this_property": ["r²SCAN single point, 2 runs (12 atoms): 13 s (36 k-points) and 36 s (120 k-points) on 4 vCPUs (AMD EPYC).", "r²SCAN single point with band energies, 2 runs (12 atoms, 72 k-points): 9 s (bands at 40 k-points) and 15 s (bands at 129 k-points) on 16 vCPUs (AMD EPYC).", "r²SCAN single point with band energies, 2 runs (12 atoms, 72 k-points): 23 s (bands at 6 k-points) and 33 s (bands at 30 k-points) on 4 vCPUs (AMD EPYC).", "HSE06 single point with band energies, 3 runs (12 atoms, 48 k-points): from 41 s (bands at 5 k-points) to 45 s (bands at 7 k-points) on 16 vCPUs (AMD EPYC), summing to 2.1 min.", "HSE06 single point (12 atoms, 48 k-points): 30 s on 16 vCPUs (AMD EPYC).", "r²SCAN+SOC single point with band energies (12 atoms, 48 k-points, with a search for the band edges over many further k-points): 27 s on 16 vCPUs (AMD EPYC).", "r²SCAN+SOC ground state and band symmetries (12 atoms, 96 k-points): 2.3 min on 16 vCPUs (AMD EPYC).", "r²SCAN+SOC single point with independent-particle optics (12 atoms, 120 k-points, 960-point k-mesh for the optics, 320 bands): 7.7 min on 16 vCPUs (AMD EPYC).", "r²SCAN single point with independent-particle optics (12 atoms, 120 k-points, 960-point k-mesh for the optics, 160 bands): 87 s on 16 vCPUs (AMD EPYC).", "r²SCAN single point with independent-particle optics (12 atoms, 120 k-points, 60-point k-mesh for the optics, 160 bands, k·p interpolation between the k-points): 1.9 min on 4 vCPUs (AMD EPYC).", "Together these used 4.2 vCPU-hours."]}}